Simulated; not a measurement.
{"formula": "Al4(P2S6)3", "space_group": "C2", "property": "piezoelectric response", "method": {"name": "r²SCAN+rVV10, from the Berry phases and stresses of strained cells, the Born charges and the vibrations at Γ, at 0 K, with the response to a field in r²SCAN", "program": "dft", "known_error": "In our tests of r²SCAN on three crystals like wurtzite, d₃₃ was 2 to 20% from the measured one, and a soft crystal's coefficients, or those whose electrons' and atoms' parts largely cancel, can be much further off."}, "notes": ["The coefficients are the independent ones of one domain, in Voigt's notation, with x along a and y in the plane of a and b. e is for a held strain, and d for a free crystal. Both change sign in the inverted crystal.", "The remaining notes are on the crystal's structure and ground state.", "The gap in r²SCAN+rVV10 is typically 20 to 30% too narrow, by our tests."], "values": {"largest_longitudinal_e_C_per_m2": 0.1, "largest_longitudinal_d_pC_per_N": 1.1, "largest_shear_d_pC_per_N": 3.0, "size_of_hydrostatic_d_pC_per_N": 0.4, "largest_longitudinal_g_mV_m_per_N": 12.7, "largest_thickness_coupling_k2_percent": 0.1, "largest_shear_thickness_coupling_k2_percent": 0.2, "largest_clamped_film_e31f_C_per_m2": 0.13, "largest_harvesting_figure_GPa": 0.17, "e_C_per_m2": {"e14": -0.01, "e16": -0.1, "e21": -0.1, "e22": 0.1, "e23": 0.01, "e25": 0.01, "e34": 0.01, "e36": 0.0}, "d_pC_per_N": {"d14": -2.2, "d16": -2.3, "d21": -1.1, "d22": 1.1, "d23": 0.4, "d25": 1.6, "d34": 1.0, "d36": -0.1}, "elastic_constants_GPa": {"C11": 125, "C12": 30.3, "C13": 3.9, "C22": 126, "C23": 3.9, "C33": 35.4, "C44": 7.2, "C55": 8.3, "C66": 47.2, "C15": 1.6, "C25": -1.9, "C35": 0.1, "C46": -1.8}}, "structure": {"cell": {"a": 17.579, "b": 10.152, "c": 6.72, "beta": 106.93}, "sites": [["Al", "2a", 0, 0, 0], ["Al", "2a", 0, 0.3489, 0], ["Al", "4c", 0.1741, 0.5222, 0.0011], ["P", "4c", 0.015, 0.6827, 0.1686], ["P", "4c", 0.1462, 0.1757, 0.8327], ["P", "4c", 0.1881, 0.1874, 0.1693], ["S", "4c", 0.08, 0.8466, 0.2535], ["S", "4c", 0.0773, 0.0158, 0.7556], ["S", "4c", 0.0784, 0.1773, 0.2327], ["S", "4c", 0.0853, 0.5127, 0.2326], ["S", "4c", 0.087, 0.6712, 0.7557], ["S", "4c", 0.0859, 0.3555, 0.7675], ["S", "4c", 0.246, 0.3584, 0.2469], ["S", "4c", 0.2467, 0.1782, 0.7478], ["S", "4c", 0.2485, 0.5214, 0.7483]], "relaxed_in": "r²SCAN+rVV10", "starting_structure": "a calculated one from the Materials Project"}, "ground_state": {"method": "r²SCAN+rVV10", "program": "dft", "energy_above_hull_meV_per_atom": 0, "magnetic_order": "none"}, "notes_on_the_results": {"notes": ["The longitudinal e is largest in size along (x, y, z) = (0.87, 0.50, 0.00), at −0.10 C/m². Of that, +0.03 comes from the electrons with the atoms held, and −0.13 from the atoms' shifts, which follow the vibration at 305 cm⁻¹ (69% S and 26% Al, by kinetic energy).", "A plate's most nearly longitudinal thickness vibration has a coupling k² of up to 0.1%, with the plate's normal along (x, y, z) = (0.86, 0.50, 0.08). Along it, the static permittivity with the cell held is 11.1, and the stiffness against stretching is 124 GPa. A shear thickness vibration's k² is up to 0.2%, with the normal along (x, y, z) = (0.97, 0.00, 0.25). Its motion is along (x, y, z) = (0.00, 1.00, 0.00), with an e of 0.10 C/m² in size and a stiffness at zero field of 43.7 GPa. The static permittivity along that normal is 10.7.", "In a film that its substrate holds in the plane, the transverse coefficient e₃₁,f, which is the charge on its faces for a stretch in the plane, is up to 0.13 C/m² in size, with the film's normal along (x, y, z) = (0.87, 0.50, 0.00). With that normal, e₃₁,f is +0.13 C/m² for a stretch along (x, y, z) = (−0.50, 0.86, −0.10), against +0.01 for one across that. Of the +0.13, −0.03 comes from the electrons with the atoms held, and +0.16 from the atoms' shifts, to which the vibration at 305 cm⁻¹ (69% S and 26% Al, by kinetic energy) gives +0.17. The harvesting figure e₃₁,f²/ε is up to 0.17 GPa, with the normal along (x, y, z) = (0.87, 0.50, 0.00), where the film's relative permittivity is 11.1.", "In size, the largest longitudinal d is 1.1 pC/N, along (x, y, z) = (0.86, 0.50, 0.06). The largest voltage coefficient g of a plate with electrodes on its faces, which is d over the free crystal's permittivity, both along its normal, is 12.7 mV m/N, along (x, y, z) = (−0.04, 0.66, 0.75). The largest shear coefficient of any cut is 3.0 pC/N in size, with the field along (x, y, z) = (−0.88, 0.00, 0.47), and the shear in the plane normal to the field. The hydrostatic coefficient, which is the polarisation that an equal pressure on all sides gives, is 0.4 pC/N in size. For a field along the polar axis, in whichever sense gives the larger result, the least of the three principal strain coefficients is −1.1 pC/N."]}, "run_times": {"this_property": ["r²SCAN+rVV10 finite-difference Γ-point phonons with their ground state (28 atoms, 32 k-points): 9.4 min on 16 vCPUs (AMD EPYC).", "r²SCAN DFPT permittivity and Born charges with their ground state (28 atoms, 32 k-points, further k-points of its own for the field's response): 67 s on 16 vCPUs (AMD EPYC).", "r²SCAN+rVV10 single point with Berry-phase polarisation, 9 runs (28 atoms, 36 k-points): 61 s to 1.9 min each on 16 vCPUs (AMD EPYC), summing to 13 min.", "Together these used 6.2 vCPU-hours."]}}